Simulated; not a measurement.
{"formula": "Hf2AlSi2", "space_group": "Immm", "property": "dilute substitutional solute", "of": {"solute": "P"}, "method": {"name": "r²SCAN supercell, relaxed in a fixed cell and corrected for its strain", "program": "dft", "known_error": "In pure non-magnetic metals, plain r²SCAN missed 22 measured heats of solution by 0.13 eV on average and up to 0.5, 32 changes of volume by 0.6 Å³ and up to 3.8, with transition metals' the worst, and 18 bindings with a vacancy by 0.07 eV and up to 0.2, and all three heats at saturation were 0.3 to 0.7 eV too high; no compound was checked."}, "notes": ["One atom of P took the place of one of Si or Al or Hf in a supercell of 60 atoms that repeats every 9.5 Å, and the atoms were relaxed in the fixed cell. Each of three unlike sites was calculated.", "The values leave out spin–orbit coupling."], "structure": {"cell": {"a": 3.844, "b": 5.566, "c": 7.751}, "sites": [["Hf", "4i", 0, 0, 0.2915], ["Al", "2b", 0, 0.5, 0.5], ["Si", "4g", 0, 0.2867, 0]], "relaxed_in": "r²SCAN", "starting_structure": "a calculated one from the Alexandria database"}, "values": {"replaces": "Si", "heat_of_solution_from_its_element_eV": -0.13, "chemical_potential_of_the_replaced_atom_for_that_heat_from_its_element_eV": 0.0, "heat_of_solution_at_saturation_eV": 1.35, "change_of_volume_Å3_per_solute_atom": -2.2}, "ground_state": {"method": "r²SCAN", "program": "dft", "energy_above_hull_meV_per_atom": 15, "magnetic_order": "none"}, "notes_on_the_results": {"notes": ["Its heat of solution on Si is −0.13 eV, counted from black P (space group Cmce; measured enthalpies usually start from red P or else from white P, which lies higher), so dissolving it gives off heat. That is for the growth of the host that favours the solute most, with a chemical potential, counted from the element at 0 K, of 0.00 eV for Si, in equilibrium with elemental Si. The heat would be 1.30 eV on Al and 1.76 eV on Hf, in the growth that favours each. At saturation the heat on Si is 1.35 eV, with chemical potentials, counted from the elements at 0 K, of −1.48 eV for P and 0.00 eV for Si, in equilibrium with elemental Si, solid HfAl₃ from the Materials Project, solid HfSi from the Materials Project and solid AlP from the Materials Project. The higher the heat at saturation, the less dissolves.", "With the P on Si, relaxing moves the nearest atoms: 1 Si by 0.04 Å outwards; 2 Al by 0.02 Å outwards; 6 Hf by 0.02 Å inwards on average. The P ends 0.02 Å off the site, and as nearest neighbours has 1 Si at 2.39 Å, 2 Al at 2.53 Å and 6 Hf at 2.75 Å. By the cell's stress and the host's bulk modulus, each atom of P would shrink the crystal by 2.2 Å³, or 13% of a mean atom's volume. This state has no moments, and no run started with one on the solute.", "On Al the P would change the volume by +0.6 Å³, ends 0.52 Å off the site, and has 2 Si at 2.33 Å. On Hf it would change the volume by +4.7 Å³, ends 1.02 Å off the site, and has 1 Si at 2.25 Å and 2 Hf at 2.65 Å.", "No site between the atoms was calculated. Each cell was relaxed again after the P had been pushed 0.3 Å off its place, so that no symmetry could hold it. That lowered the cell's energy by 0.17 eV for the lone P on Al and 0.71 eV for the lone P on Hf, and the results above are for those forms. A lower form may still have been missed. Zero-point motion and the entropy of vibrations are left out."]}, "run_times": {"this_property": ["Choice of a supercell: 2 s on 16 vCPUs (AMD EPYC).", "r²SCAN single point, 3 runs (5 atoms, 1,728 k-points): 14 to 28 s each on 4 vCPUs (Intel Xeon), summing to 69 s.", "r²SCAN single point, 5 runs (60 atoms, 144 k-points): 99 s to 5.8 min each on 16 vCPUs, summing to 18 min.", "r²SCAN relaxation in a fixed cell, 11 runs (60 atoms, 16 k-points): from 31 s (4 steps) to 2.7 min (12 steps) on 16 vCPUs (Intel Xeon), summing to 15 min.", "Together these used 8.9 vCPU-hours.", "Its runs, timed or not, include those on the perfect crystal, but not any shared ones behind its elements' energies and its competing phases."]}}